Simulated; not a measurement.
{"formula": "Cs2Ac2PuO6", "space_group": "C2/m", "property": "relaxed structure and formation energy", "method": {"name": "r²SCAN+U (U = 1 eV on Pu)", "program": "dft", "known_error": "On 18 oxides and halides of Np and Pu in our tests, each left out of the fit of its elements' energies, it missed measured formation enthalpies by 0.04 eV per atom on average, but, partly against estimated enthalpies, it put some halides 0.05 to 0.27 too low."}, "notes": ["A learned potential took the relaxation's first steps, and DFT finished it. No distortion of lower symmetry was looked for, except any that an order of spins or orbitals brings, so the crystal may be unstable against one.", "The values with spin–orbit coupling rest on a further run, with no atom moved and the spins started along c. All the others leave it out.", "The hull is built from a list of measured and predicted phases of these elements, in the same method. Most of those were relaxed by a learned potential and then loosely by DFT, which in a few left the potential's cell as it was.", "The energies of the metals with a U, and of O₂, F₂ and Cl₂, each have a shift that is fitted to measured formation enthalpies.", "The density takes Pu's mass number as 244.", "A label such as O1 counts that element's sites, in the structure's order.", "The formation energy is relative to bcc Cs, fcc Ac, Pu's fitted energy and O₂'s fitted energy.", "Our list of phases has no other structure of this formula, so none was compared.", "The moments on plutonium are the spins alone, without the orbital moment, which opposes the spin and is usually as large or larger. The real moments on plutonium, and their order, may be quite different, or they may vanish.", "Actinium and plutonium have no stable isotopes, so this crystal is radioactive.", "The formation energy isn't corrected for spin–orbit coupling.", "In our tests on NpO₂ and PuO₂, the gap in r²SCAN+U was 0.9 to 1.4 eV too narrow (against the measured gaps in McCleskey et al., J. Appl. Phys. 113, 013515, 2013).", "With spin–orbit coupling a gap in r²SCAN+U is usually too narrow, so it needn't be nearer the real one than the gap without.", "r²SCAN+U can choose the wrong magnetic order, or give one to a crystal that really has none."], "caution": "Some of these results are doubtful; see the notes after them.", "values": {"formation_energy_eV_per_atom": -2.98, "energy_above_hull_meV_per_atom": 48, "band_gap_eV": 1.88, "gap_is_direct": true, "least_direct_gap_eV": 1.88, "density_g_per_cm3": 6.82, "volume_Å3_per_atom": 23.47, "magnetic_order": "ferromagnetic", "kind_of_order_is_decided_in_this_method": false, "net_moment_μB_per_formula_unit": 4.0, "band_gap_with_spin_orbit_eV": 1.75, "dimensions_of_bonding": 3, "is_polar": false, "nearest_neighbours_Å": {"Pu–O": 2.23, "Ac–O": 2.48, "Cs–O": 3.11}, "neighbours": {"Cs": "6 O (2 at 3.11, 2 at 3.14 and 2 at 3.38 Å)", "Ac": "6 O (2 at 2.48, 2 at 2.54 and 2 at 2.57 Å)", "Pu": "6 O (2 at 2.23 and 4 at 2.31 Å) [PuO₆ octahedron, angles 80 to 100°]", "O1": "1 Pu at 2.23 Å, 2 Ac at 2.57 Å and 2 Cs at 3.14 Å", "O2": "1 Pu at 2.31 Å, 2 Ac at 2.48 and 2.54 Å and 2 Cs at 3.11 and 3.38 Å"}, "shortest_distances_of_other_pairs_Å": {"Cs–Cs": 3.72, "Ac–Ac": 3.72, "Ac–Pu": 3.76}, "lowest_mixture_of_other_formulas": [{"formula": "CsAcO2", "space_group": "P6_3/mmc", "share_of_atoms": 0.485, "formation_energy_eV_per_atom": -2.808, "structure_is_by_analogy": true}, {"formula": "Ac2Pu2O7", "space_group": "Fd-3m", "share_of_atoms": 0.333, "formation_energy_eV_per_atom": -3.653, "structure_is_from": "Alexandria"}, {"formula": "Cs2PuO3", "space_group": "Cmc2_1", "share_of_atoms": 0.182, "formation_energy_eV_per_atom": -2.47, "structure_is_by_analogy": true}], "energy_above_that_mixture_meV_per_atom": 48}, "structure": {"cell": {"a": 6.56, "b": 11.247, "c": 7.275, "beta": 105.86}, "sites": [["Cs", "4g", 0, 0.1654, 0], ["Ac", "4h", 0, 0.3346, 0.5], ["Pu", "2c", 0, 0, 0.5], ["O", "4i", 0.2424, 0, 0.3372], ["O", "8j", 0.1982, 0.1573, 0.6573]], "relaxed_in": "r²SCAN+U (U = 1 eV on Pu)", "before_relaxation": {"source": "a calculated one from the Alexandria database", "space_group": "C2/m", "cell": {"a": 6.566, "b": 11.262, "c": 7.34, "beta": 105.33}, "sites": [["Cs", "4g", 0, 0.1639, 0], ["Ac", "4h", 0, 0.3349, 0.5], ["Pu", "2c", 0, 0, 0.5], ["O", "4i", 0.2439, 0, 0.3382], ["O", "8j", 0.1967, 0.1559, 0.6559]]}}, "notes_on_the_results": {"notes": ["The lowest orders that were compared lie within 1 meV per magnetic atom of each other, so in this method the crystal would order only below about 10 K, if at all, unless other pairs of spins couple more strongly.", "Through its 6 O, Ac shares edges with 3 Ac and 3 Pu. Through its 6 O, Pu shares edges with 6 Ac. That count leaves out Cs.", "The magnetic order is undecided, since the lowest states are too close to rank with confidence.", "Occupations of the f shells' natural orbitals, out of 1 for each spin, with U = 1 eV on Pu: Pu, majority 0.99 × 4, 0.19, 0.13 × 2 and minority 0.13, 0.10, 0.09, 0.05, 0.04, 0.03, 0.00. These 5f orbitals are found without spin–orbit coupling, which would mix them, so the real states are combinations of them.", "The electrons with a U may settle in several states, and this is the lowest that a search found in this cell.", "The band gap is direct, at the zone-boundary point k = (0, 1, 0). Both edges of the gap belong to the majority spin. Here k is in the reciprocal axes of the conventional cell."]}, "run_times": {"relaxation_and_ground_state": ["The learned potential PET-OMat, first guess at the structure, which DFT may not use (11 atoms): 8 s on 4 vCPUs (AMD EPYC).", "r²SCAN+U single point, 11 runs (spin-polarised): from 24 s (11 atoms, 3×3×3 k-mesh, light settings) to 97 s (11 atoms, 36 k-points) on 4 vCPUs (Intel Xeon), summing to 10 min.", "r²SCAN+U single point, 5 runs (spin-polarised): from 25 s (22 atoms, 18 k-points, light settings) to 60 s (11 atoms, 180 k-points) on 16 vCPUs (Intel Xeon), summing to 3.5 min.", "r²SCAN+U search for the lowest filling of the orbitals, 2 runs (11 atoms, 12 k-points, spin-polarised, light settings): 37 to 88 s each on 4 vCPUs (Intel Xeon).", "r²SCAN+U relaxation (11 atoms, 36 k-points, spin-polarised, 7 steps): 2.0 min on 16 vCPUs (Intel Xeon).", "r²SCAN+U single point with band energies, 2 runs (11 atoms, 192 k-points, spin-polarised): 59 s (bands at 23 k-points) and 96 s (bands at 83 k-points) on 16 vCPUs (Intel Xeon).", "r²SCAN+U single point with band energies (11 atoms, 3×3×3 k-mesh, bands at 13 k-points, spin-polarised): 60 s on 4 vCPUs (Intel Xeon).", "r²SCAN+U+SOC single point with band energies, 2 runs (11 atoms, 3×3×3 k-mesh): 2.0 min (bands at 13 k-points) and 4.8 min (with a search for the band edges over many further k-points) on 16 vCPUs (Intel Xeon).", "Together these used 4.9 vCPU-hours."]}}